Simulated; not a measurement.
{"material": "A free film of tetragonal (P4₂/nmc) Hf0.5Zr0.5O2 with (100) faces, 8 layers of cations thick, at its crystal's own lattice, with 1 × (O replaced by 2 Cl) on each face of the cell", "series": ["A free film of tetragonal (P4₂/nmc) Hf0.5Zr0.5O2 with (100) faces, 8 layers of cations thick, at its crystal's own lattice, with both faces ended alike. What changes is the ending.", "A free film of a compound in the phase tetragonal (P4₂/nmc) with (100) faces, 8 layers of cations thick, at its crystal's own lattice, with 1 × (O replaced by 2 Cl) on each face of the cell. What changes is the compound.", "A free film of Hf0.5Zr0.5O2 with faces that come from the fluorite cube's {110}, 8 layers of cations thick, at its crystal's own lattice, with 1 × (O replaced by 2 Cl) on each face of the cell. What changes is the phase and its face."], "method": "Plane-wave PAW DFT in VASP 6.6.1, with static nuclei and a 600 eV cutoff, on a neutral periodic film of Hf8Zr8O30Cl4 with 14 Å of vacuum and a dipole correction. It was cut from the crystal's r²SCAN+rVV10 structure (indexed on a cell of 3.580, 3.580 and 5.181 Å at 90.0°, 90.0° and 90.0°), with a face of 5.181 × 7.160 Å at 90.0°. Hf and Zr fill alternate planes, which cross the film. Energies are on a 2×1 k-mesh that is shifted off Γ. Levels are on a 2×2 one with Γ, which can miss a band's edge, and so are HSE06's energies, as differences from r²SCAN+rVV10's. One-shot HSE06 is HSE06's energy and levels on r²SCAN+rVV10's orbitals, without self-consistency. There is no vibrational energy, substrate or electrode. The learned potential PET-MAD, with an electrostatic term of ours, relaxed 429 arrangements of a face on 1 cut of the crystal, with the inside held, and then 48 whole films. It also relaxed 2 starts made from the forms that like films take at another thickness or strain, in a smaller cell or in a like compound, or from its own with Hf and Zr exchanged. With steps from PET-MAD, r²SCAN+rVV10 relaxed 4 structures, and this is the lowest that keeps the phase. The others ended +0.04, +0.07 and +0.07 eV from it. No larger cell was searched, and no other phase unless this film or a like one fell into it. Every atom was free, with no symmetry. The other functionals' values are single points on that structure and on its crystal's. By our own marks, a film keeps its phase if at most a twentieth of its middle layers' bonds break, as few are new, and as vectors they lie within 0.3 Å of the crystal's on average, and keep 40% of the differences between their lengths. A bond that moves by over 1.2 Å counts as broken.", "known_errors": ["We have no measured energy for this sort of ending.", "The crystals' ionisation energies in HSE06, one-shot or self-consistent, against 9 from photoemission on oxides and GaN: 7% off on average (our mark is 10%), and 3 are too large in size; the changes between them are 71% off (mark 50%), and 24 of 27 go the right way. This missed our marks.", "A search with twice the effort, from another seed, found a lower form, by over 0.02 J/m², in 3 of 34 films with an ending or moved ions that keep their phase. The largest gain was 0.09 J/m², or 8% of their mean surface energy.", "The records give the forms so found, but a film with no such start may have missed as much.", "In PBEsol, Quantum ESPRESSO's energies for each area differ from VASP's by 1.1% on average, in 82 of our bare films.", "On average over the 306 of our bare Hf0.5Zr0.5O2 films that had both, one-shot HSE06 differs from self-consistent HSE06 by 0.2% in the energy for each area, +0.05 eV (+0.6%) in the ionisation energy and +0.13 eV (+2.4%) in the gap."], "doubts": ["Some of these results are doubtful; see the notes after them."], "thickness_at_the_crystal's_density_nm": 1.43, "r²SCAN+rVV10_phase": "Of the 96 bonds that its middle has as cut, it has broken 2, and it has made 0 new. As vectors they lie 0.20 Å from the crystal's, and have 85% of the differences between their lengths. The coordination there is 6.8. So it keeps its phase.", "energies": {"about": "The film's energy over that of its crystal and the gases, for the area of its two faces, so it's their mean. The cell takes up 4 HCl and gives off 2 H2O, as free molecules at 0 K.", "surface_energy_J_per_m2": {"r²SCAN+rVV10": 0.662, "r²SCAN": 0.508, "PBEsol": 0.461, "LDA": 0.571, "one-shot HSE06": 0.416, "spread_as_percent_of_the_main_value": 37}, "the_compound's_usual_phase": "monoclinic (P2₁/c)", "the_film's_energy_over_that_phase's_crystal_and_the_gases_meV_per_cation": {"r²SCAN+rVV10": 286.0, "r²SCAN": 260.7, "PBEsol": 240.0, "LDA": 249.6, "one-shot HSE06": 245.9}, "its_own_crystal's_part_of_that_meV_per_cation": {"r²SCAN+rVV10": 94.5, "r²SCAN": 113.7, "PBEsol": 106.7, "LDA": 84.5, "one-shot HSE06": 125.5}, "coverage": "2.70 × (O replaced by 2 Cl) per nm²", "energy_of_the_change_from_the_bare_film_eV": {"for": "each (O replaced by 2 Cl)", "r²SCAN+rVV10": -2.87, "r²SCAN": -2.635, "PBEsol": -2.521, "LDA": -2.92, "one-shot HSE06": -2.611, "methods_agree_on_the_sign": "yes"}}, "r²SCAN+rVV10_stress": {"about": "The film's stress beyond its crystal's, as the mean of its two faces. It's positive where a face would shrink, and x is along the cell's first axis.", "surface_stress_N_per_m": {"xx": -0.53, "yy": 1.2, "xy": 0.17}}, "levels_eV": {"the_top's_vacuum_over_the_bottom's": {"r²SCAN+rVV10": 0.0, "r²SCAN": 0.0, "PBEsol": 0.0, "LDA": 0.0}, "about_the_edges": "Against the vacuum beside each face. The film's own edges are its last filled and first empty levels, wherever in the film they lie. The crystal's edges are those of the bulk, placed by the mean potential at the middle layers' cations, so they leave out surface states and confinement.", "the_film's_own_edges": {"r²SCAN+rVV10": {"top": {"ionisation_energy": 8.25, "electron_affinity": 4.35}, "bottom": {"ionisation_energy": 8.25, "electron_affinity": 4.35}, "gap": 3.89}, "one-shot HSE06": {"top": {"ionisation_energy": 8.9, "electron_affinity": 3.86}, "bottom": {"ionisation_energy": 8.9, "electron_affinity": 3.85}, "gap": 5.05}}, "the_crystal's_edges": {"r²SCAN+rVV10": {"top": {"ionisation_energy": 9.0, "electron_affinity": 4.19}, "bottom": {"ionisation_energy": 9.0, "electron_affinity": 4.19}, "gap": 4.81}, "one-shot HSE06": {"top": {"ionisation_energy": 9.71, "electron_affinity": 3.69}, "bottom": {"ionisation_energy": 9.71, "electron_affinity": 3.69}, "gap": 6.01}}, "change_in_the_crystal's_ionisation_energy_from_the_bare_film_as_the_faces'_mean": {"r²SCAN+rVV10": 1.77, "one-shot HSE06": 1.78, "methods_agree_on_the_sign": "yes"}}, "r²SCAN+rVV10_structure": {"about": "Coordinations are Hoppe's effective ones, with their weighted bond lengths. An anion's charge is Bader's, with its hydrogens'. A face's anions are those down to 1.2 Å under its outer layer of cations.", "space_group_within_0.05_A": "P-1", "its_cut_leaves_two_like_faces": true, "the_crystal": {"coordination": 6.7, "bond_A": 2.15, "bader_charge_e": 2.68, "anions": ["8 O on 4 cations at 2.22 Å, -1.34 e"]}, "layers_of_cations_from_the_top": {"coordination": [5.8, 6.9, 6.8, 6.8, 6.8, 6.8, 6.9, 5.8], "bond_A": [2.156, 2.167, 2.159, 2.158, 2.158, 2.159, 2.167, 2.156], "bader_charge_e": [2.6, 2.66, 2.68, 2.68, 2.68, 2.68, 2.66, 2.6]}, "spacings_between_them_A": [1.544, 1.939, 1.739, 1.825, 1.74, 1.938, 1.544], "their_changes_from_the_crystal's_percent": [-13.7, 8.3, -2.8, 2.0, -2.8, 8.3, -13.7], "each_face's_anions_and_any_foreign_ones_inside": {"top": ["1 Cl on 1 cation at 2.36 Å, -0.64 e", "1 Cl on 2 cations at 2.73 Å, -0.70 e", "3 O on 3 cations at 2.08 Å, -1.29 e"], "bottom": ["1 Cl on 1 cation at 2.36 Å, -0.64 e", "1 Cl on 2 cations at 2.73 Å, -0.70 e", "3 O on 3 cations at 2.08 Å, -1.29 e"]}, "cell_A": [[5.181, 0.0, 0.0], [0.0, 7.16, 0.0], [0.0, 0.0, 31.1]], "fractional_positions": {"Cl": "0.1015 0.7669 0.7756; 0.6911 0.0778 0.7276; 0.8134 0.6695 0.2724; 0.4037 0.9801 0.2244", "O": "0.3074 0.4902 0.7047; 0.8262 0.4975 0.7005; 0.2061 0.9941 0.6898; 0.8027 0.7775 0.6500; 0.8185 0.2369 0.6432; 0.3111 0.7220 0.6417; 0.3247 0.2705 0.6405; 0.2142 0.0001 0.5911; 0.6993 0.5123 0.5900; 0.7131 0.9934 0.5842; 0.1827 0.4962 0.5774; 0.2959 0.7603 0.5308; 0.7954 0.2565 0.5294; 0.7935 0.7416 0.5281; 0.2957 0.2377 0.5276; 0.2087 0.5096 0.4724; 0.7109 0.0057 0.4719; 0.7090 0.4908 0.4706; 0.2084 0.9871 0.4692; 0.3221 0.2512 0.4227; 0.7917 0.7540 0.4158; 0.8055 0.2350 0.4100; 0.2905 0.7472 0.4089; 0.1805 0.4767 0.3595; 0.1938 0.0253 0.3583; 0.6866 0.5106 0.3568; 0.7022 0.9697 0.3499; 0.2984 0.7532 0.3102; 0.6787 0.2498 0.2995; 0.1976 0.2571 0.2953", "Hf": "0.0760 0.7228 0.7005; 0.5665 0.5002 0.6527; 0.0089 0.2465 0.5838; 0.5082 0.9991 0.5277; 0.9964 0.7482 0.4723; 0.4957 0.5009 0.4161; 0.9385 0.2471 0.3473; 0.4289 0.0244 0.2995", "Zr": "0.0708 0.2620 0.6940; 0.5023 0.9949 0.6425; 0.0033 0.7474 0.5867; 0.4987 0.4999 0.5310; 0.0057 0.2474 0.4690; 0.5012 0.9999 0.4133; 0.0021 0.7523 0.3575; 0.4342 0.4854 0.3059"}}, "notes_on_the_results": {"doubts": ["The bare film that its change counts from is only metastable, 0.30 J/m² over one that has left the phase, in r²SCAN+rVV10."]}, "run_times": ["a crystal's r²SCAN+rVV10 relaxation in VASP, with steps from PET-MAD, 6 runs (12 to 24 atoms): 246 to 776 s each on 16 vCPUs (AMD EPYC, Intel Xeon).", "a search of the faces with the learned potential PET-MAD, 5 runs (48 to 50 atoms): 187 to 532 s each on 16 vCPUs (AMD EPYC).", "a film's r²SCAN+rVV10 relaxation in VASP, with steps from PET-MAD, 10 runs (48 to 50 atoms): 473 to 2,118 s each on 16 vCPUs (AMD EPYC, Intel Xeon).", "relaxations with the learned potential PET-MAD, 5 runs (48 to 50 atoms): 46 to 115 s each on 8 vCPUs (AMD EPYC, Intel Xeon).", "a film's single points in VASP, in r²SCAN+rVV10, r²SCAN, PBEsol and the LDA, with Bader's charges by critic2, 2 runs (48 to 50 atoms): 648 to 882 s each on 16 vCPUs (AMD EPYC).", "a film's one-shot HSE06 single point in VASP, after one in r²SCAN+rVV10, 2 runs (48 to 50 atoms): 612 to 868 s each on 16 vCPUs (AMD EPYC).", "a crystal's single points in VASP, in r²SCAN+rVV10, r²SCAN, PBEsol and the LDA, with Bader's charges by critic2 (12 atoms): 167 s on 8 vCPUs (AMD EPYC).", "a crystal's one-shot HSE06 single point in VASP, after one in r²SCAN+rVV10, 3 runs (12 atoms): 121 to 210 s each on 8 vCPUs (AMD EPYC, Intel Xeon).", "a crystal's single points in VASP, in r²SCAN+rVV10, r²SCAN, PBEsol and the LDA, with Bader's charges by critic2, 2 runs (12 atoms): 173 to 322 s each on 16 vCPUs (AMD EPYC).", "a film's HSE06 single point in VASP, after one in r²SCAN+rVV10 (48 atoms): 4,348 s on 32 vCPUs (AMD EPYC).", "a crystal's HSE06 single point in VASP, after one in r²SCAN+rVV10 (12 atoms): 1,375 s on 32 vCPUs (AMD EPYC).", "a molecule's r²SCAN+rVV10 relaxation in VASP, and its single points in the other functionals, 2 runs (2 to 3 atoms): 239 to 457 s each on 16 vCPUs (AMD EPYC)."]}